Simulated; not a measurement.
{"formula": "ZnNiPtO4", "space_group": "Imma", "property": "band gap and magnetic moments under pressure", "method": {"name": "r²SCAN+U (U = 2.4 eV on Ni), from cells of slightly less and more volume with the shape and atoms relaxed, at 0 K", "program": "dft", "known_error": "In our tests of r²SCAN on nine mostly stiff crystals without moments, the gap's dE/d ln V was on average 1.0 eV from the measured one and its dE/dP 7 meV per GPa, though a soft crystal's error per GPa can be many times that, and those tests say nothing of a magnet's slopes."}, "notes": ["The slopes leave out spin–orbit coupling, which can change them.", "The remaining notes are on the crystal's structure and ground state.", "In our tests on oxides of divalent Mn or Ni, the gap in r²SCAN with a U was mostly too narrow, by up to 1.8 eV.", "r²SCAN+U can choose the wrong magnetic order, or give one to a crystal that really has none."], "caution": "Some of these results are doubtful; see the notes after them.", "values": {"gap_slope_with_pressure_meV_per_GPa": 3.1, "gap_slope_with_log_volume_eV": -0.55, "least_direct_gap_slope_with_log_volume_eV": -0.3, "log_moment_slope_with_log_volume": -0.02, "hydrostatic_bulk_modulus_GPa": 175}, "structure": {"cell": {"a": 5.863, "b": 6.121, "c": 8.557}, "sites": [["Zn", "4e", 0, 0.25, 0.6457], ["Ni", "4c", 0.25, 0.25, 0.25], ["Pt", "4a", 0, 0, 0], ["O", "8h", 0, 0.0196, 0.2359], ["O", "8i", 0.2276, 0.25, 0.0036]], "relaxed_in": "r²SCAN+U (U = 2.4 eV on Ni)", "starting_structure": "a calculated one from the Alexandria database"}, "ground_state": {"method": "r²SCAN+U", "program": "dft", "energy_above_hull_meV_per_atom": 0, "band_gap_eV": 1.02, "band_gap_with_spin_orbit_eV": 1.11, "magnetic_order": "antiferromagnetic"}, "notes_on_the_results": {"notes": ["With 2% less and more volume (steps of 0.02 in ln V), and the shape and atoms relaxed, in the same magnetic order, the pressure changes by +3.68 and −3.33 GPa, which is a bulk modulus of 175 GPa. Each 1% of volume changes a by 0.44%, b by 0.21% and c by 0.36%.", "The r²SCAN+U gap changes by +13 meV when squeezed and by −9 meV when stretched, so dE/d ln V is −0.55 eV and dE/dP is 3.1 meV per GPa.", "The least direct gap changes by +7 meV when squeezed and by −4 meV when stretched, so its dE/d ln V is −0.30 eV and its dE/dP is 1.7 meV per GPa.", "The integral of the spin density's size, which is 0.29 μB per atom, changes by +0.03% when squeezed and by −0.04% when stretched, so d ln m/d ln V is −0.02.", "A slope of under 1 eV in the volume is within the method's error, so even its sign is unsure."]}, "run_times": {"this_property": ["r²SCAN+U relaxation in a fixed cell, 6 runs (28 atoms, 144 k-points, spin-polarised): from 41 s (2 steps) to 72 s (4 steps) on 16 vCPUs (AMD EPYC), summing to 5.8 min.", "r²SCAN+U single point with band energies, 3 runs (28 atoms, 144 k-points, bands at 48 k-points, spin-polarised): 34 to 44 s each on 16 vCPUs (AMD EPYC), summing to 1.9 min.", "Together these used 2.0 vCPU-hours."]}}